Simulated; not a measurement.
{"formula": "MgAl2Te4", "space_group": "R-3m", "property": "effective masses", "method": {"name": "r²SCAN+rVV10 without spin–orbit coupling or phonons, as the bare bands' conductivity masses, averaged over each edge's carriers at 300 K", "program": "The DFT code and BoltzTraP2 26.3.1", "known_error": "In our tests against HSE06 with spin–orbit coupling, r²SCAN's mean masses were 8% off for the electrons of 12 semiconductors and 13% off for the holes of nine, which were mostly too light."}, "notes": ["A carrier's mass is the harmonic mean over directions.", "The distance to the next band is the least at one k-point, among the states within 0.1 eV of the edge.", "Spin–orbit coupling on its heavy atoms can change the masses markedly.", "Values are capped at 50 mₑ. A heavier mass is only rough, and the interpolation's noise can make it far too light.", "Coordinates of k are in the reciprocal axes of the conventional cell.", "The remaining notes are on the crystal's structure and ground state.", "Without spin–orbit coupling, a narrow gap in r²SCAN+rVV10 of a compound of Sb, Te, Hg or Tl can be too wide as well as too narrow.", "With spin–orbit coupling a gap in r²SCAN+rVV10 is usually too narrow, so it needn't be nearer the real one than the gap without."], "caution": "Some of these results are doubtful; see the notes after them.", "values": {"electron_mass_mₑ": 0.34, "electron_masses_by_direction_mₑ": {"in the ab plane": 0.28, "along c": 0.58}, "electron_density_of_states_mass_mₑ": 1.4, "effective_density_of_conduction_states_at_300_K_per_cm3": 4.1e+19, "conduction_bottom_at": "near k = (0.46, 0, 0.81)", "distance_to_the_next_conduction_band_eV": 0.17, "hole_mass_mₑ": 1.7, "hole_masses_by_direction_mₑ": {"in the ab plane": 1.1, "along c": "over 50"}, "hole_density_of_states_mass_mₑ": 5.8, "effective_density_of_valence_states_at_300_K_per_cm3": 3.5e+20, "valence_top_at": "near k = (0, 0.06, 0.5)", "distance_to_the_next_valence_band_eV": 0.0}, "structure": {"cell": {"a": 4.218, "c": 42.175}, "sites": [["Mg", "3a", 0, 0, 0], ["Al", "6c", 0, 0, 0.237], ["Te", "6c", 0, 0, 0.1243], ["Te", "6c", 0, 0, 0.2966]], "relaxed_in": "r²SCAN+rVV10", "starting_structure": "a calculated one from the Alexandria database"}, "ground_state": {"method": "r²SCAN+rVV10", "program": "dft", "energy_above_hull_meV_per_atom": 32, "magnetic_order": "none"}, "notes_on_the_results": {"notes": ["Holes, whose edge lies at a point near k = (0, 0.06, 0.5): 1.15 mₑ in the ab plane and 120 along c, with a harmonic mean of 1.72. Their density-of-states mass, with all bands and valleys, is 5.75 mₑ. At the edge's own wavevector, the next band lies 0.18 eV lower. Among the states within 0.1 eV of the edge, that vertical distance falls to zero.", "With spin–orbit coupling the valence top is at Γ, so the holes' masses may differ from these.", "The remaining notes are on the crystal's structure and ground state.", "The crystal lies 32 meV per atom above another structure of this formula, one built by analogy with a form of ZnAl₂Te₄, in space group I-4."]}, "run_times": {"this_property": ["r²SCAN+rVV10 single point with band energies, 2 runs (7 atoms, 49 k-points): 5 s (bands at 2 k-points) and 6 s (bands at 30 k-points) on 4 vCPUs (AMD EPYC).", "r²SCAN+rVV10 single point with band energies, 5 runs (7 atoms, 49 k-points): from 5 s (bands at 155 k-points) to 8 s (bands at 254 k-points) on 16 vCPUs, summing to 30 s.", "BoltzTraP2, band interpolation and Boltzmann transport (7 atoms, 6 bands, 659 irreducible k-points): 16 s on 4 vCPUs (AMD EPYC).", "Together these used 9.8 vCPU-minutes."]}}